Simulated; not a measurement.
{"formula": "Sc2FeRh9", "space_group": "P4/mmm", "property": "electric field gradients and quadrupole couplings", "method": {"name": "r²SCAN", "program": "dft", "known_error": "In our tests on 74 crystals, none a known magnet or with a U, 83 quadrupole couplings lay typically 10% from the measured ones, but small ones can be far off, and in four salts with nearly degenerate d orbitals Fe's Mössbauer splittings were mostly 1.6 to 3 times too large."}, "notes": ["The gradients are for atoms at rest. Vzz is the tensor's principal value of largest size. A site's number counts its element's sites in the structure's order.", "The gradients are those of the magnetic state, whose order, uneven filling of the orbitals or slight distortion can give a site a gradient or an asymmetry that the structure's symmetry forbids. Where it makes a site's atoms differ, the largest is given.", "The remaining notes are on the crystal's structure and ground state.", "r²SCAN puts the magnetic metals Cr, Fe and Co too low in energy beside many of their compounds, so one that has been made can seem unstable, most of all where that element is among its competing phases.", "r²SCAN can give a metal moments that are too large, or that the real one lacks, and can choose the wrong order."], "caution": "Some of these results are doubtful; see the notes after them.", "structure": {"cell": {"a": 3.851, "c": 11.616}, "sites": [["Sc", "2g", 0, 0, 0.3309], ["Fe", "1a", 0, 0, 0], ["Rh", "1c", 0.5, 0.5, 0], ["Rh", "2e", 0, 0.5, 0.5], ["Rh", "2h", 0.5, 0.5, 0.3299], ["Rh", "4i", 0, 0.5, 0.1571]], "relaxed_in": "r²SCAN", "starting_structure": "a calculated one from the Alexandria database"}, "values": {"sites": {"Sc": {"Vzz_1e21_V_per_m2": 0.0}, "Fe": {"Vzz_1e21_V_per_m2": 0.26, "asymmetry": 0.0}, "Rh1": {"Vzz_1e21_V_per_m2": null}, "Rh2": {"Vzz_1e21_V_per_m2": -6.19, "asymmetry": 0.2}, "Rh3": {"Vzz_1e21_V_per_m2": -6.78, "asymmetry": 0.0}, "Rh4": {"Vzz_1e21_V_per_m2": -2.46, "asymmetry": 0.3}}}, "ground_state": {"method": "r²SCAN", "program": "dft", "energy_above_hull_meV_per_atom": 25, "magnetic_order": "ferromagnetic"}, "notes_on_the_results": {"notes": ["In 10²¹ V/m², Vzz comes out as +0.15 (asymmetry 0.00) at Rh1. That isn't given as a value, since it changes much with the k-points.", "At Sc, Vzz is under 0.005 in size, and is counted as zero.", "At Fe, Rh2, Rh3 and Rh4, a coarser mesh of k-points may change the gradient by up to a quarter, or by 0.04 × 10²¹ V/m² where it is small."]}, "run_times": {"this_property": ["r²SCAN single point with electric field gradients, 2 runs (12 atoms, spin-polarised): 27 s (486 k-points) and 57 s (1,152 k-points) on 16 vCPUs (AMD EPYC)."]}}